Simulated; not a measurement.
{"formula": "BaTe2", "space_group": "C2/c", "property": "band gap", "method": {"name": "HSE06, without phonons or spin–orbit coupling, but for the values that name the coupling", "program": "dft", "known_error": "In our tests on 27 semiconductors to which it gave under 1 eV, HSE06 missed the measured gap by 0.2 eV on average."}, "notes": ["The change that spin–orbit coupling makes to the gap is from HSE06 made self-consistent with it.", "In our tests on 16 gaps under 4 eV, HSE06 with the coupling was 0.2 eV narrower than measured on average, and it can be 1 eV narrower in an ionic crystal.", "Coordinates of k are in the reciprocal axes of the conventional cell."], "caution": "The crystal's structure or ground state is in some doubt; see the notes after the results.", "values": {"band_gap_eV": 0.98, "gap_type": "indirect", "valence_top_at": "zone-boundary point k = (0.5, 0.5, −0.5)", "conduction_bottom_at": "zone-boundary point k = (1, 0, 0)", "least_direct_gap_eV": 1.06, "least_direct_gap_at": "zone-boundary point k = (0.5, 0.5, −0.5)", "band_gap_with_spin_orbit_eV": 0.84, "least_direct_gap_with_spin_orbit_eV": 0.92}, "structure": {"cell": {"a": 10.77, "b": 5.244, "c": 9.769, "beta": 118.46}, "sites": [["Ba", "4e", 0, 0.1152, 0.25], ["Te", "8f", 0.1538, 0.3862, 0.0337]], "relaxed_in": "r²SCAN+rVV10", "starting_structure": "a calculated one from the Alexandria database"}, "ground_state": {"method": "r²SCAN+rVV10", "program": "dft", "energy_above_hull_meV_per_atom": 31, "band_gap_eV": 0.55, "band_gap_with_spin_orbit_eV": 0.44, "magnetic_order": "none"}, "notes_on_the_results": {"notes": ["The remaining notes are on the crystal's structure and ground state.", "The crystal lies 31 meV per atom above another structure of this formula, one from the Materials Project in space group I4/mcm."]}, "run_times": {"this_property": ["HSE06 single point with band energies, 2 runs (6 atoms): 9 s (24 k-points, bands at 2 k-points) and 17 s (60 k-points, bands at 4 k-points) on 16 vCPUs (AMD EPYC).", "HSE06+SOC single point with band energies (6 atoms, 24 k-points, bands at 2 k-points): 61 s on 16 vCPUs (AMD EPYC).", "Together these used 23 vCPU-minutes."]}}